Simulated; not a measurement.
{"formula": "TlH3As4O12", "space_group": "P1", "property": "band gap under pressure", "method": {"name": "r²SCAN, from cells of slightly less and more volume with the shape and atoms relaxed, at 0 K", "program": "dft", "known_error": "In our tests of r²SCAN on nine mostly stiff crystals without moments, the gap's dE/d ln V was on average 1.0 eV from the measured one and its dE/dP 7 meV per GPa, though a soft crystal's error per GPa can be many times that."}, "notes": ["The slopes leave out spin–orbit coupling, which can change them.", "The remaining notes are on the crystal's structure and ground state.", "The gap in r²SCAN is typically 20 to 30% too narrow, by our tests."], "values": {"gap_slope_with_pressure_meV_per_GPa": -166, "gap_slope_with_log_volume_eV": 4.17, "least_direct_gap_slope_with_log_volume_eV": 4.09, "hydrostatic_bulk_modulus_GPa": 25.0}, "structure": {"cell": {"a": 5.187, "b": 7.06, "c": 7.795, "alpha": 116.46, "beta": 95.24, "gamma": 95.21}, "sites": [["Tl", "1a", -0.0133, -0.0021, 0.0003], ["H", "1a", 0.4672, 0.0339, 0.709], ["H", "1a", 0.4782, 0.9299, 0.2976], ["H", "1a", 0.9495, 0.51, 0.0254], ["As", "1a", 0.1266, 0.3455, 0.6955], ["As", "1a", 0.3738, 0.671, 0.5723], ["As", "1a", 0.571, 0.2921, 0.4411], ["As", "1a", 0.8154, 0.6194, 0.3232], ["O", "1a", 0.0748, 0.3364, 0.897], ["O", "1a", 0.0839, 0.761, 0.492], ["O", "1a", 0.198, 0.6074, 0.7412], ["O", "1a", 0.286, 0.3983, 0.3819], ["O", "1a", 0.3913, 0.2203, 0.6124], ["O", "1a", 0.4723, 0.9314, 0.7618], ["O", "1a", 0.4711, 0.0346, 0.2478], ["O", "1a", 0.5551, 0.7481, 0.3995], ["O", "1a", 0.6637, 0.5684, 0.6268], ["O", "1a", 0.7485, 0.3567, 0.2673], ["O", "1a", 0.858, 0.6353, 0.1177], ["O", "1a", 0.8643, 0.2052, 0.5158]], "relaxed_in": "r²SCAN", "starting_structure": "a guess, made by putting other elements into another crystal's structure, and relaxing or resizing it with learned potentials"}, "ground_state": {"method": "r²SCAN", "program": "dft", "energy_above_hull_meV_per_atom": 0, "band_gap_eV": 3.75, "band_gap_with_spin_orbit_eV": 3.74, "magnetic_order": "none"}, "notes_on_the_results": {"notes": ["With 2% less and more volume (steps of 0.02 in ln V), and the shape and atoms relaxed, the pressure changes by +0.54 and −0.46 GPa, which is a bulk modulus of 25.0 GPa. Each 1% of volume changes a by 0.06%, b by 0.25% and c by 0.36%, and the angles too.", "The r²SCAN gap changes by −87 meV when squeezed and by +80 meV when stretched, so dE/d ln V is 4.17 eV and dE/dP is −166.5 meV per GPa.", "The least direct gap changes by −89 meV when squeezed and by +75 meV when stretched, so its dE/d ln V is 4.09 eV and its dE/dP is −163.5 meV per GPa."]}, "run_times": {"this_property": ["r²SCAN relaxation in a fixed cell, 11 runs (20 atoms, 175 k-points): from 23 s (1 step) to 2.4 min (7 steps) on 16 vCPUs, summing to 14 min.", "r²SCAN single point with band energies, 3 runs (20 atoms, 45 k-points, bands at 67 k-points): 16 to 28 s each on 16 vCPUs (Intel Xeon), summing to 60 s.", "Together these used 4.1 vCPU-hours."]}}